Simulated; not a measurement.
{"formula": "Y2Pd4GaSi3", "space_group": "P-4m2", "property": "optical response and colour of a metal", "method": {"name": "r²SCAN", "program": "dft", "known_error": "In our tests on 21 metals, its reflectance near 633 nm missed the measured one by 4 percentage points in the median, but by 19 to 28 in copper, TiN and AuAl₂, and in an earlier test by 38 in VN."}, "notes": ["The spectrum is that of independent particles, without local fields or spin–orbit coupling. The free electrons' damping isn't calculated, but taken as 0.1 eV. The transitions between bands are smeared by 0.1 eV, and their lifetimes, which would smooth peaks and dips, are left out.", "A reflectance is a flat surface's at normal incidence, and the colour is that of its mirror reflection in daylight. They and ε are means over polarisations. The film is free-standing and has that mean ε, and the sunlight is AM1.5G. The sphere is far smaller than the wavelength, and a value for a range is a mean over photon energy.", "The lowest plasmon is taken as the first energy at which ε₁ rises through zero with an ε₂ under 2, or under 5 if that zero is sharp. The strongest peak of energy loss can lie far higher. Over 8 eV ε₁ often grazes zero, so the plasmon can be many eV wide, and another zero could have counted. Its energy hasn't been tested against measurement."], "structure": {"cell": {"a": 4.145, "c": 10.101}, "sites": [["Y", "2g", 0, 0.5, 0.2503], ["Pd", "1a", 0, 0, 0], ["Pd", "1b", 0.5, 0.5, 0], ["Pd", "2g", 0, 0.5, 0.635], ["Ga", "1c", 0.5, 0.5, 0.5], ["Si", "1d", 0, 0, 0.5], ["Si", "2g", 0, 0.5, 0.8692]], "relaxed_in": "r²SCAN", "starting_structure": "a calculated one from the Alexandria database"}, "values": {"unscreened_plasma_energy_of_free_electrons_eV": 4.93, "least_unscreened_plasma_energy_over_polarisations_eV": 3.73, "polarisation_of_plasmon_and_onset": "across c", "lowest_plasmon_eV": 15.45, "interband_onset_eV": null, "reflectance_percent": {"450 nm": 44, "550 nm": 55, "633 nm": 55, "650 nm": 56}, "permittivity_at_633_nm": {"ε1": -4.2, "ε2": 12}, "interband_ε2": {"0.5 eV": 77, "0.75 eV": 39, "1 eV": 28, "1.25 eV": 18, "1.5 eV": 14, "2 eV": 11, "3 eV": 6.2, "5 eV": 7.4}, "plasmonic_quality_−ε1/ε2_at_633_nm": 0.36, "colour_CIELAB": {"L*": 78, "a*": -1, "b*": 10, "C*": 10}, "sunlight_absorbed_by_an_opaque_piece_percent": 37, "daylight_through_a_10_nm_film_percent": 37, "width_of_hyperbolic_range_eV": 0.0, "absorption_of_a_small_sphere_in_water_um2_per_um3": {"400 to 700 nm": 27, "700 to 1350 nm": 6.5}, "mean_interband_ε2_from_800_to_2500_nm": 31}, "ground_state": {"method": "r²SCAN", "program": "dft", "energy_above_hull_meV_per_atom": 21, "magnetic_order": "none"}, "notes_on_the_results": {"notes": ["The free electrons' plasma energy is 4.93 eV (5.4 across c and 3.7 along c). The plasmon is given for light polarised across c, where the crystal conducts best. That polarisation's ε₁ first rises through zero at 3.11 eV, but with an ε₂ of 6.1 that is too damped to count as a plasmon. The lowest zero that is sharp, or has little loss, is the plasmon at 15.45 eV.", "Up to 8 eV, the mean ε₂ of the transitions between bands has a local peak of 9.1 at 4.0 eV. For light polarised across c, the ε₂ of the transitions between bands is already over 1 at 0.3 eV, the lowest energy that is looked at, so no onset is given. A clear window, in which it stays under 1 just above the plasmon, is looked for only where the plasmon lies under 5 eV.", "At 633 nm, by axis, ε is −1.5 + 13i across c and −9.5 + 9.3i along c. Depending on the polarisation, it reflects 49% across c and 68% along c, a contrast of 19 points.", "Between 0.5 and 5 eV, a small sphere of it in water absorbs with its most prominent peak at 2.93 eV, where its cross-section for each volume is 39 μm² per μm³ and ε is −1.9 + 6.4i for the polarisation that absorbs most. By 5 eV that cross-section has risen further, to 56. The sphere's plasmon needs ε₁ near −3.5 and a small ε₂.", "From 5.04 eV to 6.63 eV, ε₁ is negative for one polarisation and positive for another, and that is the widest of several such stretches. But to count as hyperbolic it has to be larger in size than ε₂ in both, and no such range is 0.05 eV wide. Within that stretch it comes nearest at 5.84 eV, where ε is 1.5 + 6.1i across c and −1.5 + 6.1i along c."]}, "run_times": {"this_property": ["r²SCAN single point with independent-particle optics (10 atoms, 384 k-points, 192-point k-mesh for the optics, 145 bands, k·p interpolation between the k-points): 2.9 min on 4 vCPUs (Intel Xeon)."]}}